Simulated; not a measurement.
{"formula": "PrScSi", "space_group": "I4/mmm", "property": "electric field gradients and quadrupole couplings", "method": {"name": "r²SCAN", "program": "our DFT code", "known_error": "In our tests on 74 crystals, none a known magnet or with a U, 83 quadrupole couplings lay typically 10% from the measured ones, but small ones can be far off, and in four salts with nearly degenerate d orbitals Fe's Mössbauer splittings were mostly 1.6 to 3 times too large."}, "notes": ["The gradients are for atoms at rest. Vzz is the tensor's principal value of largest size. A coupling is the size of eQVzz/h, for the isotope's tabulated quadrupole moment Q (Stone, IAEA, INDC(NDS)-0833, 2021).", "The gradients are those of the magnetic state, whose order, uneven filling of the orbitals or slight distortion can give a site a gradient or an asymmetry that the structure's symmetry forbids. Where it makes a site's atoms differ, the largest is given. An NQR line leaves out the hyperfine field of that order, which would split it.", "In our tests on five metals of lanthanides with 4f in the core, each relaxed in both codes, our DFT code's and VASP's gradients at atoms other than the lanthanide and Pt differed by up to a quarter, and small ones and their asymmetries by more.", "Any hyperfine field from the 4f moments of Pr is left out.", "The remaining notes are on the crystal's structure and ground state.", "Pr is calculated as trivalent, with its 4f electrons held in the core, so their moment and levels are left out. Its PAW file is pslibrary's, regenerated with an added f projector that was set by agreement with VASP.", "r²SCAN can give a metal moments that are too large, or that the real one lacks, and can choose the wrong order."], "caution": "Some of these results are doubtful; see the notes after them.", "values": {"sites": {"Pr": {"Vzz_1e21_V_per_m2": null}, "Sc": {"Vzz_1e21_V_per_m2": 1.91, "asymmetry": 0.59, "Vzz_axis": "at right angles to c", "isotope": "45Sc", "quadrupole_coupling_size_MHz": 10.1, "highest_NQR_line_MHz": 2.1}, "Si": {"Vzz_1e21_V_per_m2": -0.27, "asymmetry": 0.0}}}, "structure": {"cell": {"a": 4.317, "c": 16.047}, "sites": [["Pr", "4e", 0, 0, 0.1773], ["Sc", "4c", 0, 0.5, 0], ["Si", "4e", 0, 0, 0.3803]], "relaxed_in": "r²SCAN", "starting_structure": "a calculated one from the Materials Project"}, "ground_state": {"method": "r²SCAN", "program": "our DFT code", "energy_above_hull_meV_per_atom": 0, "magnetic_order_without_4f_moments": "ferromagnetic"}, "notes_on_the_results": {"notes": ["In 10²¹ V/m², Vzz comes out as −0.83 (asymmetry 0.00) at Pr. That isn't given as a value, since the 4f electrons are frozen as a round shell, which leaves out their own gradient.", "At Si, a coarser mesh of k-points may change the gradient by up to a quarter, or by 0.04 × 10²¹ V/m² where it is small."]}, "run_times": {"this_property": ["Our DFT code, r²SCAN single point with electric field gradients, 2 runs (6 atoms, spin-polarised): 30 s (1,600 k-points) and 38 s (2,700 k-points) on 16 vCPUs (AMD EPYC)."]}}